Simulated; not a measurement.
{"formula": "HfZrO4", "space_group": "I4_1md", "property": "surface energy and band edges", "of": {"face": "(1 0 3)", "terminations": ["2 O, with HfZr (out of Hf3Zr) at 0.93 Å, 2 O at 1.07 Å, 2 O at 1.58 Å and 2 O at 2.36 Å beneath it as cut", "2 O, with 2 Hf (out of Hf3Zr) at 0.91 Å, 2 O at 1.06 Å, 2 O at 1.55 Å and 2 O at 2.34 Å beneath it as cut"]}, "method": {"name": "r²SCAN on a slab, with HSE06 for the band edges that are marked so", "program": "dft", "known_error": "In our tests on ten faces, ionisation energies were on average 0.4 eV off in HSE06 and 0.8 in r²SCAN, and up to 1.1 and 1.7 too low (MgO), and seven faces' affinities 0.3 and 0.4 eV off on average, and up to 0.9 and 1.2; the surface energy is untested."}, "notes": ["The band edges are the crystal's own, and leave out the face's states in the gap, which either side may hold.", "The cut isn't flat, but goes round some atoms.", "The cut breaks 14.0 Hf–O (2.06 to 2.40 Å) and 14.0 Zr–O (2.07 to 2.41 Å) bonds per nm², for the two new faces together.", "The slab's two sides differ, so its energy and stress are their means, and any pair of numbers is in the order of the terminations.", "The slab is bare and stoichiometric. A learned potential (PET-OMat) chose its cut and starting positions, from which r²SCAN relaxed it, with its middle held. A reconstruction may have been missed.", "The values leave out spin–orbit coupling.", "The remaining notes are on the crystal's structure and ground state.", "The gap in r²SCAN is typically 20 to 30% too narrow, by our tests."], "values": {"mean_surface_energy_J_per_m2": 1.32, "ionisation_energy_eV": [8.28, 8.34], "electron_affinity_eV": [3.46, 3.51], "ionisation_energy_hse06_eV": [9.02, 9.07], "electron_affinity_hse06_eV": [3.09, 3.14], "filled_surface_states_above_valence_top_eV": 1.11, "mean_tensile_surface_stress_averaged_over_directions_N_per_m": 4.5, "outer_atoms_move_out_from_slab_middle_A": [{"O": 0.02}, {"O": 0.02}]}, "structure": {"cell": {"a": 7.178, "c": 10.43}, "sites": [["Hf", "8b", 0, 0.2502, 0], ["Zr", "8b", 0, 0.2498, 0.499], ["O", "4a", 0, 0, 0.0969], ["O", "4a", 0, 0, 0.3484], ["O", "4a", 0, 0, 0.5986], ["O", "4a", 0, 0, 0.8471], ["O", "16c", 0.2482, 0.2511, 0.1512]], "relaxed_in": "r²SCAN", "starting_structure": "a calculated one from the Materials Project", "slab": {"atoms": 144, "thickness_A": 18.8, "surface_cell": {"a": 7.18, "b": 12.49, "gamma": 106.7}}}, "ground_state": {"method": "r²SCAN", "program": "dft", "energy_above_hull_meV_per_atom": 37, "magnetic_order": "none"}, "notes_on_the_results": {"notes": ["The remaining notes are on the crystal's structure and ground state.", "The crystal's relaxation began in space group Cm with 24 atoms in the primitive cell, and ended within 0.03 Å of the higher symmetry of space group I4_1md."]}, "run_times": {"this_property": ["The learned potential PET-OMat, first guess at the structure, which DFT may not use (24 atoms): 17 s on 4 vCPUs (AMD EPYC).", "The learned potential PET-OMat, screening and relaxations of candidate slabs, 3 runs (at most 128 atoms): from 2.5 min (1 face) to 8.1 min (13 faces) on 16 vCPUs (AMD EPYC), summing to 17 min.", "r²SCAN single point, 13 runs (cell with vacuum): from 11 s (48 atoms, 9 k-points) to 2.9 min (144 atoms, 9 k-points) on 16 vCPUs, summing to 10 min.", "r²SCAN single point, 6 runs: from 21 s (48 atoms, 4 k-points, cell with vacuum) to 98 s (24 atoms, 45 k-points) on 4 vCPUs (Intel Xeon), summing to 4.7 min.", "r²SCAN relaxation in a fixed cell, 8 runs (9 k-points, cell with vacuum): from 17 s (48 atoms, 6 steps) to 11 min (144 atoms, 8 steps) on 16 vCPUs, summing to 21 min.", "r²SCAN single point with band energies, 4 runs (9 k-points, cell with vacuum): from 41 s (72 atoms, bands at 13 k-points) to 3.4 min (144 atoms, bands at 15 k-points) on 16 vCPUs, summing to 6.6 min.", "r²SCAN single point with band energies, 2 runs (24 atoms, bands at 1 k-point): 23 s (24 k-points) and 26 s (3×3×3 k-mesh) on 4 vCPUs (Intel Xeon).", "HSE06 single point with band energies (24 atoms, 24 k-points, bands at 3 k-points): 28 s on 16 vCPUs (AMD EPYC).", "HSE06 single point, 4 runs (cell with vacuum): from 31 s to 77 s (both of those: 48 atoms, 4 k-points) on 16 vCPUs, summing to 3.8 min.", "Together these used 16 vCPU-hours.", "These runs were for 4 cuts of its faces together."]}}